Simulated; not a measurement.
{"formula": "Cu2AsTe4", "space_group": "P-42m", "property": "Bader charges", "method": {"name": "r²SCAN+rVV10, with Bader's analysis of the density", "program": "our DFT code", "known_error": "In our tests on over 100 crystals, our DFT code's and VASP's mean charges of an element differed by 0.01 e in the median, and by about 0.3 e at most, in perchlorates, where our DFT code's match a calculation with all the electrons."}, "notes": ["A Bader charge is not an oxidation state: in a salt it's usually smaller, and in an alloy it also counts how the atoms share the space.", "Our own script averages the atoms' charges, and gives any maximum of the density on a bond between two like atoms of a non-metal or metalloid to those atoms.", "Electrons between the atoms, as in an electride, count as an atom's unless the density has a maximum there.", "The values leave out spin–orbit coupling."], "values": {"mean_charges_e": {"Cu": 0.18, "As": 0.04, "Te": -0.1}, "mean_basin_volumes_Å3": {"Cu": 16.3, "As": 23.4, "Te": 34.3}}, "structure": {"cell": {"a": 5.991, "c": 5.38}, "sites": [["Cu", "2e", 0.5, 0, 0], ["As", "1b", 0.5, 0.5, 0.5], ["Te", "4n", 0.2307, 0.2307, 0.2524]], "relaxed_in": "r²SCAN+rVV10", "starting_structure": "a calculated one from the Alexandria database"}, "ground_state": {"method": "r²SCAN+rVV10", "program": "our DFT code", "energy_above_hull_meV_per_atom": 81, "magnetic_order": "none"}, "run_times": {"this_property": ["Our DFT code, r²SCAN+rVV10 single point with Bader charges (7 atoms, 432 k-points): 33 s on 4 vCPUs (Intel Xeon)."]}}